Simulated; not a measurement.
{"formula": "Ca2AuZn3", "space_group": "Fmmm", "property": "orbital make-up of the electronic states", "method": {"name": "r²SCAN, with Löwdin's projections of the states", "program": "our DFT code", "known_error": "In our tests on 61 crystals, our DFT code and VASP agreed within 0.05 eV on a centre and 1 point on a share nine times in ten, but another choice of orbitals often changes a share by 10 to 60% of itself, and typically moves a centre by 0.1 eV, or by 0.3 for an early metal's d and 0.7 for a metal's p."}, "notes": ["Our DFT code projects the states on free atoms' orbitals, made orthogonal by Löwdin's method, and our own script averages over energy, so counts and shares are approximate.", "A shell's centre is the mean energy of the middle 80% of its filled states, over all its element's atoms, and its marks are the means around their 10% and 90% points. Its count includes its share of the bonds, so a formally empty shell has one too.", "In our tests against measurement (in arXiv:1505.05245 and arXiv:2007.11150), r²SCAN put the d states of Zn and Cd 1.6 to 3.2 eV too high.", "Energies are from the Fermi level, and states are counted down to −12 eV, or −17 for Zn 3d. A shell may have gaps between its marks, so its centre is a mean and needn't be a level. Weight in a distant band can pull a mark far out, and the centre too.", "Densities of states are of both spins, and are converged to about 5%, except beside narrow peaks and in dips. Those at the Fermi level are averaged over about 0.1 eV, so beside a steep edge they take in its tail.", "The empty d shell of Ca is projected on for the shares, and not for the counts.", "The d shell of Ca is wide enough to take in part of the neighbours' states, so its weight at the Fermi level can be too high.", "These states are calculated without spin–orbit coupling, which would split Au 5d."], "caution": "Some of these results are doubtful; see the notes after them.", "values": {"filled_shells": {"Au 5d": {"electrons_per_atom": 9.8, "centre_eV": -4.74, "lower_mark_eV": -5.8, "upper_mark_eV": -4.2}, "Zn 3d": {"electrons_per_atom": 10.0, "centre_eV": -7.42, "lower_mark_eV": -7.8, "upper_mark_eV": -7.0}}, "states_at_the_fermi_level_per_eV_per_atom": 0.46, "mean_states_per_eV_per_atom_in_ranges_from_the_fermi_level": {"−1.5 to 0 eV": 0.4, "−0.3 to 0 eV": 0.49, "0 to 0.3 eV": 0.55, "0 to 1.5 eV": 0.49}, "shares_at_the_fermi_level_percent": {"Ca 3d": 36, "Au 5d": 1, "Zn 3d": 1, "the rest": 62}, "states_at_the_fermi_level_per_eV_per_atom_of_its_element": {"Ca 3d": 0.5, "Au 5d": 0.037, "Zn 3d": 0.005}}, "structure": {"cell": {"a": 7.581, "b": 8.931, "c": 15.387}, "sites": [["Ca", "8f", 0.25, 0.25, 0.25], ["Ca", "8g", 0.2445, 0, 0], ["Au", "8i", 0, 0, 0.1667], ["Zn", "8i", 0, 0, 0.3358], ["Zn", "16m", 0, 0.2463, 0.4177]], "relaxed_in": "r²SCAN", "starting_structure": "a calculated one from the Alexandria database"}, "ground_state": {"method": "r²SCAN", "program": "our DFT code", "energy_above_hull_meV_per_atom": 31, "magnetic_order": "none"}, "notes_on_the_results": {"notes": ["Within 1.5 eV of the Fermi level the density of states, per eV and atom and averaged over about 0.1 eV, is highest (0.62) at +0.30 eV. Within 1.5 eV of the Fermi level it is lowest (0.24) at −1.40 eV.", "The rest of the states lies in shells that aren't named, such as most elements' outer s, or in no orbital, as between the atoms. At the Fermi level it is so large that the named shells are a poor description. Most metals' empty p shells aren't projected on, so their neighbours' counts and shares take in part of that weight.", "The remaining notes are on the crystal's structure and ground state.", "Another structure of this formula, one from OQMD in space group Cm, lies 21 meV per atom below the crystal."]}, "run_times": {"this_property": ["Our DFT code, r²SCAN single point with density of states, 2 runs (12 atoms, 7×7×7 k-mesh, 12×12×12 k-mesh for the density of states): 40 to 62 s each on 16 vCPUs (Intel Xeon).", "Of these, the runs added for the analysis of the shells (methods run: r²SCAN) used 11 vCPU-minutes.", "Of these, the runs added for the analysis of the Fermi level (methods run: r²SCAN) used 17 vCPU-minutes.", "A calculation may also rest on runs that weren't added for it."]}}